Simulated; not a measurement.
{"formula": "ScInSe2", "space_group": "R3m", "property": "point defect", "of": {"defect": "Zr on Sc's site"}, "method": {"name": "r²SCAN+rVV10 supercell at one k-point, searched from several starting structures in PBEsol, corrected for its size, and set against HSE06's band edges", "program": "VASP 6.6.1, with our DFT code for the band edges and the permittivity, and pydefect 0.10.1 for the correction", "known_error": "Twenty donors' levels were 0.15 eV from measured ones on average, but the seven deeper than 0.1 eV were 0.4 off and the worst 1.4; formation energies were 0.5 eV off for Schottky and Frenkel pairs, nearly all in halides, and a like calculation of neutral oxygen vacancies was 0.8 eV off; those tests had no host whose gap r²SCAN closes."}, "notes": ["Only the nearest neighbours are listed, so longer bonds may be left out."], "caution": "Some of these results are doubtful; see the notes after them.", "structure": {"cell": {"a": 3.869, "c": 23.192}, "sites": [["Sc", "3a", 0, 0, 0], ["In", "3a", 0, 0, 0.168], ["Se", "3a", 0, 0, 0.3999], ["Se", "3a", 0, 0, 0.6007]], "relaxed_in": "r²SCAN+rVV10", "starting_structure": "a calculated one from the Alexandria database"}, "values": {"host_band_gap_eV": 0.4, "stable_charges": [1, 0], "transition_levels": [{"charges": "+1/0", "above_valence_band_eV": 0.39, "below_conduction_band_eV": 0.0, "kind": "shallow donor"}], "formation_energy_with_fermi_level_at_valence_band_top_eV": {"+1": 0.07, "0": 0.46}, "formation_energy_with_fermi_level_in_mid_gap_eV": 0.27, "growth_for_these_energies": {"favours_the_defect": "most", "chemical_potentials_from_elements_at_0_K_eV": {"Zr": -2.09, "Sc": -2.98}, "in_equilibrium_with": ["the phases into which the crystal would decompose, in its place", "elemental In", "solid InSe from the Materials Project", "solid Sc₂Se₃ from the Materials Project", "solid ZrSe₂ from the Materials Project"]}}, "ground_state": {"method": "r²SCAN+rVV10", "program": "our DFT code", "energy_above_hull_meV_per_atom": 46, "magnetic_order": "none"}, "notes_on_the_results": {"notes": ["Charges from +1 to −1 were calculated, in a supercell of 48 atoms whose images lie 11.2 Å apart. There, at one mean-value k-point, away from Γ, VASP relaxed ten defect structures with PBEsol, and then, with r²SCAN+rVV10, the best at each charge that the defect held. A relaxation stops, often at its first step in the second functional, once it is predicted to gain under 4 meV more in the first or 8 meV in the second, and that gain is counted. One that runs out of steps may have up to 50 meV left. The size correction (after Kumagai and Oba) uses a static permittivity of 31 to 83 by axis. That permittivity may not be converged.", "Aligned by the mean electrostatic potential, HSE06's valence-band top lies 0.08 eV below r²SCAN+rVV10's, and its conduction-band bottom 0.24 eV above r²SCAN+rVV10's, whose gap is 0.08 eV with the supercell's settings. Unless it is said below, a deep level stays put while those edges move, so its depth changes by that edge's shift.", "The level (+1/0) is shallow: no deeper state of its electron was found by a search that began in PBEsol, and a hydrogen-like model with a calculated band mass of 0.38 free-electron masses binds it by under 0.01 eV.", "At a charge of +1, it has 6 Se at 2.69 to 2.72 Å, where Sc had 6 Se at 2.71 Å.", "These energies put the crystal 46 meV per atom above its competing phases of other formulas, so it is taken as level with them, which narrows the chemical potentials' range or fixes them.", "Where Zr has a partly filled d or f shell, its levels are less sure, since r²SCAN misplaces such a shell. At a charge of −1 the extra electrons spread widely from each of the search's usual starting structures that settled in PBEsol, whose conduction band lies too low. So four distorted starting structures were relaxed again at a k-point where that band lies 0.22 eV higher. None gave a settled structure with those electrons localised in the gap. A DX centre isn't ruled out.", "With the Fermi level at the valence-band top, the formation energy is 1.17 eV at a charge of −1. By these runs that charge is never stable, and in a larger cell the defect may not keep it.", "The remaining notes are on the crystal's structure and ground state.", "Another structure of this formula, one built by analogy with a form of TlScSe₂, in space group R-3m, lies 10 meV per atom below the crystal.", "In r²SCAN+rVV10, a gap as narrow as this crystal's is often half the real one, or less."]}, "run_times": {"this_property": ["Our DFT code, r²SCAN single point, 3 runs (4 atoms): from 7 s (100 k-points) to 36 s (2,646 k-points) on 4 vCPUs (AMD EPYC), summing to 52 s.", "Our DFT code, r²SCAN single point with band energies, 3 runs (4 atoms, 256 k-points): from 11 s (bands at 19 k-points) to 20 s (bands at 151 k-points) on 4 vCPUs (AMD EPYC), summing to 43 s.", "Our DFT code, HSE06 single point with band energies (4 atoms, 196 k-points, bands at 2 k-points): 53 s on 16 vCPUs (AMD EPYC).", "Our DFT code, r²SCAN single point with band energies (4 atoms, 256 k-points, bands at 4 k-points): 7 s on 4 vCPUs (AMD EPYC).", "Our DFT code, r²SCAN DFPT Γ-point phonons, permittivity and Born charges with their ground state (4 atoms, 256 k-points, 500-point k-mesh for the density and further k-points of its own for the field's response): 35 s on 16 vCPUs (AMD EPYC).", "Our DFT code, r²SCAN DFPT Γ-point phonons with their ground state (4 atoms, 1,323 k-points): 27 s on 16 vCPUs (AMD EPYC).", "pydefect, finite-size charge corrections, 10 runs: 2 to 3 s each on 4 vCPUs, summing to 22 s.", "Its runs, timed or not, include those on the perfect crystal, and any on an element, but not those behind its hull of competing phases."]}}